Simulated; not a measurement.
{"formula": "Ca3Ag3Zn", "space_group": "C2/m", "property": "orbital make-up of the electronic states", "method": {"name": "r²SCAN, with Löwdin's projections of the states", "program": "our DFT code", "known_error": "In our tests on 61 crystals, our DFT code and VASP agreed within 0.05 eV on a centre and 1 point on a share nine times in ten, but another choice of orbitals often changes a share by 10 to 60% of itself, and typically moves a centre by 0.1 eV, or by 0.3 for an early metal's d and 0.7 for a metal's p."}, "notes": ["Our DFT code projects the states on free atoms' orbitals, made orthogonal by Löwdin's method, and our own script averages over energy, so counts and shares are approximate.", "A shell's centre is the mean energy of the middle 80% of its filled states, over all its element's atoms, and its marks are the means around their 10% and 90% points. Its count includes its share of the bonds, so a formally empty shell has one too.", "In our tests against measurement (in arXiv:1505.05245 and arXiv:2007.11150), r²SCAN put the d states of Zn and Cd 1.6 to 3.2 eV too high.", "Energies are from the Fermi level, and states are counted down to −12 eV, or −17 for Zn 3d. A shell may have gaps between its marks, so its centre is a mean and needn't be a level. Weight in a distant band can pull a mark far out, and the centre too.", "Densities of states are of both spins, and are converged to about 5%, except beside narrow peaks and in dips. Those at the Fermi level are averaged over about 0.1 eV, so beside a steep edge they take in its tail.", "The empty d shell of Ca is projected on for the shares, and not for the counts.", "The d shell of Ca is wide enough to take in part of the neighbours' states, so its weight at the Fermi level can be too high."], "caution": "Some of these results are doubtful; see the notes after them.", "values": {"filled_shells": {"Ag 4d": {"electrons_per_atom": 9.9, "centre_eV": -5.15, "lower_mark_eV": -5.8, "upper_mark_eV": -4.5}, "Zn 3d": {"electrons_per_atom": 10.0, "centre_eV": -7.55, "lower_mark_eV": -7.6, "upper_mark_eV": -7.2}}, "states_at_the_fermi_level_per_eV_per_atom": 0.49, "mean_states_per_eV_per_atom_in_ranges_from_the_fermi_level": {"−1.5 to 0 eV": 0.37, "−0.3 to 0 eV": 0.47, "0 to 0.3 eV": 0.58, "0 to 1.5 eV": 0.68}, "shares_at_the_fermi_level_percent": {"Ca 3d": 41, "Ag 4d": 2, "the rest": 56}, "states_at_the_fermi_level_per_eV_per_atom_of_its_element": {"Ca 3d": 0.47, "Ag 4d": 0.026, "Zn 3d": 0.005}}, "structure": {"cell": {"a": 11.08, "b": 4.371, "c": 15.289, "beta": 109.4}, "sites": [["Ca", "4i", 0.032, 0, 0.3872], ["Ca", "4i", 0.1049, 0, 0.9214], ["Ca", "4i", 0.2482, 0, 0.2345], ["Ag", "4i", 0.3628, 0, 0.4586], ["Ag", "4i", 0.3901, 0, 0.9218], ["Ag", "4i", 0.4606, 0, 0.7622], ["Zn", "4i", 0.2605, 0, 0.6049]], "relaxed_in": "r²SCAN", "starting_structure": "a calculated one from the Alexandria database"}, "ground_state": {"method": "r²SCAN", "program": "our DFT code", "energy_above_hull_meV_per_atom": 9, "magnetic_order": "none"}, "notes_on_the_results": {"notes": ["Within 1.5 eV of the Fermi level the density of states, per eV and atom and averaged over about 0.1 eV, is highest (0.81) at the upper end of that range. Within 1.5 eV of the Fermi level it is lowest (0.30) at −1.40 eV.", "The rest of the states lies in shells that aren't named, such as most elements' outer s, or in no orbital, as between the atoms. At the Fermi level it is so large that the named shells are a poor description. Most metals' empty p shells aren't projected on, so their neighbours' counts and shares take in part of that weight."]}, "run_times": {"this_property": ["Our DFT code, r²SCAN single point with density of states, 2 runs (14 atoms, 9×9×9 k-mesh, 16×16×16 k-mesh for the density of states): 4.1 min each on 16 vCPUs (AMD EPYC).", "Of these, the runs added for the analysis of the shells (methods run: r²SCAN) used 66 vCPU-minutes.", "Of these, the runs added for the analysis of the Fermi level (methods run: r²SCAN) used 66 vCPU-minutes.", "A calculation may also rest on runs that weren't added for it."]}}